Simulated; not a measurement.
{"formula": "NiAl2Cl8", "space_group": "C2/c", "property": "magnetic ground state among collinear orders", "method": {"name": "r²SCAN+U+rVV10 (U = 2.4 eV on Ni)", "program": "dft", "known_error": "On oxides and halides with a U in our tests, it told rightly whether a magnet has a net moment or is an antiferromagnet in 158 of 184, missed measured ordered moments by 0.3 μB on average, and gave an order to 10 of 11 that really have none. Its competing phases and elements may have used one too. Put on one zero, their energies agreed within 0.13 meV per atom in nine of ten, but about one magnetic run in fifty ended in another state."}, "notes": ["The moments are spins alone, and a site's is that within a sphere whose radius is about 0.4 of its atom's shortest bond.", "A label such as Cl1 counts that element's sites, in the structure's order.", "In our tests on five chlorides and bromides, the gap in r²SCAN with a U was up to 1.5 eV too narrow."], "caution": "Some of these results are doubtful; see the notes after them.", "structure": {"cell": {"a": 16.759, "b": 7.471, "c": 11.476, "beta": 131.48}, "sites": [["Ni", "4e", 0, -0.0048, 0.25], ["Al", "8f", 0.0874, 0.251, 0.5342], ["Cl", "8f", 0.0721, 0.2248, 0.1924], ["Cl", "8f", 0.0861, 0.2424, 0.7218], ["Cl", "8f", 0.1561, 0.0112, 0.5229], ["Cl", "8f", 0.1628, 0.4877, 0.5546]], "relaxed_in": "r²SCAN+U+rVV10 (U = 2.4 eV on Ni)", "starting_structure": "a calculated one from the Materials Project"}, "values": {"magnetic_order": "antiferromagnetic", "kind_of_order_is_decided_in_this_method": false, "net_moment_μB_per_formula_unit": 0.0, "site_moments_μB": {"Ni": [1.68, -1.68], "Cl1": [0.04, -0.04], "Cl2": [0.03, -0.03], "Cl3": [0.04, -0.04]}, "list_of_orders": [{"order": "spins opposed in none of the Ni–Ni pairs at 5.74 Å and all at 7.27 Å", "energy_meV_per_magnetic_atom": -0.2}, {"order": "the ground state's order (spins opposed in all of the Ni–Ni pairs at 5.74 Å and all at 7.27 Å)", "energy_meV_per_magnetic_atom": -0.1}, {"order": "spins opposed in none of the Ni–Ni pairs at 5.74 Å and half at 7.27 Å", "energy_meV_per_magnetic_atom": -0.1}, {"order": "spins opposed in half of the Ni–Ni pairs at 5.74 Å and none at 7.27 Å", "energy_meV_per_magnetic_atom": -0.1}, {"order": "parallel spins", "energy_meV_per_magnetic_atom": 0}]}, "ground_state": {"method": "r²SCAN+U+rVV10", "program": "dft", "energy_above_hull_meV_per_atom": 33}, "notes_on_the_results": {"notes": ["By their coarse meshes of k-points, the list's energies can be several meV off.", "The lowest orders that were compared lie within 1 meV per magnetic atom of each other, so in this method the crystal would order only below about 10 K, if at all, unless other pairs of spins couple more strongly.", "Learned potentials relaxed some other structures of this formula and put them higher, and DFT didn't calculate them, so one may still be lower.", "The magnetic order is undecided, since the lowest states are too close to rank with confidence. One of them has a net moment of 2.0 μB per formula unit, and the values are for another. Spins are opposed in all of the Ni–Ni pairs at 5.74 Å and in all at 7.27 Å. The spins form alternating (001) layers, 4.3 Å apart.", "This is the lowest state found from ten collinear starts. The list's distances and energies, per Ni, are from rougher runs with fewer k-points, on the structure relaxed from parallel spins. With the full k-points, and relaxed only where that promised a gain, this state lies 0.1 meV per Ni below parallel spins. Relaxing this order promised next to no gain, so its structure is the one to which the parallel start relaxed. In the rougher runs, an opposed order at −0.1 meV per Ni has a gap in r²SCAN+U+rVV10 that is 0.09 eV wider than parallel spins'. The list leaves out further states, from −0.1 up."]}}